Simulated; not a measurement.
{"formula": "LaRhPF", "space_group": "P4/nmm", "property": "electric field gradients and quadrupole couplings", "method": {"name": "r²SCAN", "program": "dft", "known_error": "In our tests on 74 crystals, 83 quadrupole couplings of various elements lay typically 10% from the measured ones, and within 25% four times in five, though small ones can be far off."}, "notes": ["The gradients are for atoms at rest. Vzz is the tensor's principal value of largest size. A coupling is the size of eQVzz/h, for the isotope's tabulated quadrupole moment Q (Stone, IAEA, INDC(NDS)-0833, 2021)."], "caution": "Some of these results are doubtful; see the notes after them.", "structure": {"origin_choice": 2, "cell": {"a": 3.924, "c": 8.767}, "sites": [["La", "2c", 0.25, 0.25, 0.3106], ["Rh", "2a", 0.75, 0.25, 0], ["P", "2c", 0.25, 0.25, 0.8457], ["F", "2b", 0.75, 0.25, 0.5]], "relaxed_in": "r²SCAN", "starting_structure": "a calculated one from the Alexandria database"}, "values": {"sites": {"La": {"Vzz_1e21_V_per_m2": -5.05, "asymmetry": 0.0, "Vzz_axis": "along c", "isotope": "139La", "quadrupole_coupling_size_MHz": 25.1, "highest_NQR_line_MHz": 5.39}, "Rh": {"Vzz_1e21_V_per_m2": -2.48, "asymmetry": 0.0}, "P": {"Vzz_1e21_V_per_m2": -3.25, "asymmetry": 0.0}, "F": {"Vzz_1e21_V_per_m2": 1.77, "asymmetry": 0.0}}}, "ground_state": {"method": "r²SCAN", "program": "dft", "energy_above_hull_meV_per_atom": 28, "magnetic_order": "none"}, "notes_on_the_results": {"notes": ["At Rh, P and F, a coarser mesh of k-points may change the gradient by up to a quarter, or by 0.04 × 10²¹ V/m² where it is small."]}, "run_times": {"this_property": ["r²SCAN single point with electric field gradients (8 atoms, 2,904 k-points): 12 s on 16 vCPUs (AMD EPYC).", "r²SCAN single point with electric field gradients (8 atoms, 1,280 k-points): 23 s on 4 vCPUs (AMD EPYC).", "Together these used 4.7 vCPU-minutes."]}}